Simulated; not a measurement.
{"formula": "Ag7NiF12", "space_group": "R-3", "property": "lattice thermal conductivity", "of": {"temperature_K": 300}, "method": {"name": "the phonons' Boltzmann equation with three-phonon, four-phonon and isotope scattering but none by electrons or spins, and wave-like tunnelling between branches, on forces from r²SCAN+U", "program": "The DFT code, phono3py 4.13 and FourPhonon 1.3, with our own scripts for the force constants", "known_error": "In our tests near 300 K, some in PBEsol, crystals that were too anharmonic for this method or had imaginary modes came out at 0.3 to 4 times the measured value."}, "notes": ["The crystal is taken as perfectly ordered, and any mixing of its elements on one kind of site, as in a solid solution, would usually lower the conductivity, and greatly if their masses differ widely.", "The forces are those of the ferromagnetic state that was calculated, at 0 K. Heat that the spins carry is left out, and so is their scattering of phonons. That scattering would lower the lattice's part, above all where the spins are disordered. In r²SCAN+U the crystal has no gap, or one of under 0.1 eV. Heat that electrons carry, which is most of a good metal's, is left out, and so is their scattering of phonons. In our test, InAs, InSb and black phosphorus, whose calculated gaps are under 0.1 eV, came within 13% of their measured conductivities. Cu, TiC and θ-TaN came within 15% of the lattice's part in published calculations that have that scattering, but W was 4 times as high. Al was about 2 to 3.5 times as high as published even without it. TiN, HfN, TaC and NbC, which were checked for their high values, were 4 to 9 times as high as published lattice parts.", "An element's sites are numbered in the order in which the structure lists them.", "The supercells' electrons are smeared by 0.2 eV, which weakens any anomaly that comes from the Fermi surface.", "Wavevectors q are in the reciprocal axes of the conventional cell. After ≡ comes the shortest equivalent one.", "The remaining notes are on the crystal's structure and ground state.", "r²SCAN+U can choose the wrong magnetic order, or give one to a crystal that really has none."], "caution": "Some of these results are doubtful; see the notes after them.", "structure": {"cell": {"a": 15.493, "c": 5.869}, "sites": [["Ag", "3a", 0, 0, 0], ["Ag", "18f", 0.076, 0.2454, 0.5053], ["Ni", "3b", 0, 0, 0.5], ["F", "18f", 0.0467, 0.6031, 0.0202], ["F", "18f", 0.0458, 0.9247, 0.6967]], "relaxed_in": "r²SCAN+U (U = 2.4 eV on Ni)", "starting_structure": "a calculated one from the Alexandria database"}, "values": {"conductivity_W_per_m_K": null}, "ground_state": {"method": "r²SCAN+U", "program": "dft", "energy_above_hull_meV_per_atom": 93, "magnetic_order": "ferromagnetic"}, "notes_on_the_results": {"notes": ["The conductivity isn't settled, since in displacements as large as thermal motion's at 300 K the cubic forces are 31.1% of the harmonic ones, and we trust force constants of the lattice at rest only up to 30%. The fitted force constants give no imaginary phonon.", "Its phonons' widths are on average 13.0% of their frequencies, where we trust this perturbation theory only up to 8%. The solution itself came to 0.64 W/(m K), as a mean over directions. That and the figures below may be far off, and count as no values. In our tests, crystals that were too anharmonic mostly came out at 0.4 to 0.9 times their measured conductivities, but CuI at 4 times. The force constants were fitted to the forces in 70 randomly displaced supercells, without the long-range forces of Born charges, which need a gap.", "By direction, the solution came to 0.73 W/(m K) in the plane of a and b, and 0.46 along c.", "The heat capacity is 1.87 MJ/(m³ K). In displacements as large as classical thermal motion's, the cubic forces are 31% of the harmonic ones. The strongest bonds set that figure, which says little of a loosely held atom. Over all the modes, most of which carry little heat, the phonons' widths are on average 13.0% of their frequencies. Four-phonon collisions make 22% of the scattering of those that carry the heat.", "Half of the heat is carried by phonons below 24 cm⁻¹, and nine tenths below 106, in a spectrum that reaches 403 and whose widest gap runs from 311 to 344. Half is carried by free paths of over 3.3 nm, in modes that hold 1.1% of the heat capacity. Half is carried by phonons that are faster than 1.1 km/s, and half by those that live longer than 3.5 ps. These medians follow whichever modes still carry the heat, so more scattering can raise them.", "By frequency, in steps of 20 cm⁻¹ from zero, the shares of the heat are 40, 27, 11, 7, 4, 3, 2 and 2%, with 4% above 160. By branch, counted from the lowest at each wavevector, the first 6 carry 19, 27, 15, 5, 4 and 3%, and the other 54 together 27%.", "These are the 8 modes with the largest shares of the heat on this mesh of 297 wavevectors, each with its number of equivalent wavevectors, its frequency, speed and lifetime, and their joint share: branch 2 at q = (1/3, 0, 0), ×6, 14 cm⁻¹, 1.6 km/s, 11 ps, 4.8%; branch 1 at q = (1/3, 0, 0), ×6, 9 cm⁻¹, 1.2 km/s, 19 ps, 4.4%; branch 2 at q = (0, 1/3, 1/11), ×6, 15 cm⁻¹, 1.7 km/s, 10 ps, 4.1%; branch 2 at q = (1/3, 0, 1/11), ×6, 13 cm⁻¹, 1.4 km/s, 15 ps, 3.8%; branch 3 at q = (0, 0, 1/11), ×2, 13 cm⁻¹, 2.4 km/s, 19 ps, 3.5%; branch 1 at q = (1/3, 0, 1/11), ×6, 12 cm⁻¹, 1.2 km/s, 15 ps, 3.2%; branch 3 at q = (1/3, 0, 0), ×6, 22 cm⁻¹, 2.0 km/s, 4.6 ps, 3.2%; branch 1 at q = (0, 1/3, 1/11), ×6, 13 cm⁻¹, 1.2 km/s, 12 ps, 2.5%. The modes nearest Γ also stand for the longer waves that the mesh misses, so their shares, and those of the lowest frequencies, depend on the mesh. The four-phonon rates are sampled at random, so the lifetime and share of a mode that is scattered mostly that way can be far off.", "It would be 11% higher without four-phonon scattering, the same with one isotope of each element, and 1% higher by relaxation times. Tunnelling between modes gives 61% of it, or 0.39 W/(m K), which is left out of the shares of the heat above. Our own correction for the longest sound waves, which phono3py's mesh samples poorly, gives 5% of the conductivity. In grains of 100 nm, whose walls scatter every phonon, it is 0.62 W/(m K), or 97% as much. That includes 0.39 W/(m K) of tunnelling, which was calculated again with the walls' scattering added to the modes' widths. Of the heat in those grains, tunnelling aside, half is carried below 26 cm⁻¹ and nine tenths below 111, and the lowest three branches carry 58%. With tunnelling, the conductivity within such a grain is 0.71 W/(m K) along a, 0.71 along b and 0.43 along c. Tunnelling isn't calculated again for the mean values without four-phonon scattering and with one isotope of each element, but is held at 0.39 W/(m K).", "By the fitted force constants, the lowest optical mode at Γ is 39 cm⁻¹, with 80% of its kinetic energy on Ag (74% on Ag2) and 20% on F (19% on F1); and the lowest mode of the waves that double the cell, at q = (0, 0, 3/2) ≡ (0, 1, 1/2), is 17 cm⁻¹, with 79% of its kinetic energy on Ag (64% on Ag2 and 15% on Ag1) and 21% on F (16% on F1). Under 40 cm⁻¹ the fit can be off by tens of cm⁻¹, and can hide a weak instability. A mode can be low because its atoms are heavy, so these shares needn't show which atom is held most loosely.", "At 300 K its phonons are strongly damped. Heat then also shifts their frequencies, which is left out, and can change the value by a third or more.", "A separate calculation of its harmonic spectrum, by frozen waves, found no imaginary mode at its own wavevectors.", "The remaining notes are on the crystal's structure and ground state.", "The ground state's Fermi level lies about 0.6 eV below a gap of about 1.5 eV, with 3 holes between them for every 20 atoms.", "The crystal comes out as a metal with its U, which suits insulators: a U favours moments, and an order of charges or orbitals that would open a gap can be missed."]}, "run_times": {"this_property": ["Drawing of randomly displaced supercells: 2 s on 4 vCPUs (AMD EPYC).", "r²SCAN+U single point, 74 runs (spin-polarised): from 59 s (60 atoms, 15 k-points) to 8.2 min (100 atoms, 24 k-points) on 16 vCPUs, summing to 3.8 h.", "phono3py and FourPhonon, phonon Boltzmann transport with three-phonon scattering and randomly sampled four-phonon processes, after a fit of force constants to given forces (20 atoms, 297 three-phonon q-points): 5.2 min on 16 vCPUs (Intel Xeon).", "Together these used 61 vCPU-hours."]}}